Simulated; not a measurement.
{"formula": "Sr2Si5N8", "space_group": "Pmn2_1", "property": "an insulator's gap by self-consistent GW, the same whatever the starting functional", "method": {"name": "QSGW, starting from the crystal as relaxed in r²SCAN", "program": "VASP 6.6.1; our DFT code", "as_run": ["QSGW, by VASP on top of our DFT code's G₀W₀, on the structure that r²SCAN relaxed in our DFT code, without spin–orbit coupling or phonons. Starting from HSE06, the levels and orbitals are iterated in both G and the screening."], "by_quantity": ["band gap, least direct gap: QSGW"], "in_general": "Quasiparticle self-consistent GW iterates the levels and orbitals until they reproduce themselves, so it doesn't depend on the starting functional. Its screening lacks the attraction between electrons and holes and is too weak, so its gaps were 0.55 eV wider than measured ones on average over 154 crystals (Großmann and colleagues, 2025). Spin–orbit coupling and phonons, which both narrow gaps, are left out. Our DFT code calculates the first step and VASP the further cycles. Our own scripts extrapolate the first step in plane waves and k-points, add the cycles' change, corrected for their coarse mesh, and interpolate onto denser bands.", "caveats": ["Those differ slightly, which adds to the error of any difference between the runs, and can by itself fail a check."]}, "notes": ["QSGW, by VASP on top of our DFT code's G₀W₀, on the structure that r²SCAN relaxed in our DFT code, without spin–orbit coupling or phonons. Starting from HSE06, the levels and orbitals are iterated in both G and the screening."], "values": {"band_gap_by_QSGW_in_eV": 6.04, "least_direct_gap_by_QSGW_in_eV": 6.08}, "structure": {"cell": {"a": 5.707, "b": 6.834, "c": 9.331}, "sites": [["Sr", "2a", 0, 0.117, 0], ["Sr", "2a", 0, 0.1285, 0.3682], ["Si", "2a", 0, 0.5801, 0.9071], ["Si", "2a", 0, 0.5982, 0.4663], ["Si", "2a", 0, 0.9453, 0.6907], ["Si", "4b", 0.2482, 0.6672, 0.1854], ["N", "2a", 0, 0.414, 0.5951], ["N", "2a", 0, 0.5746, 0.0965], ["N", "2a", 0, 0.8093, 0.8462], ["N", "2a", 0, 0.8255, 0.5299], ["N", "4b", 0.2473, 0.0872, 0.6964], ["N", "4b", 0.2494, 0.5559, 0.3573]], "relaxed_in": "r²SCAN", "starting_structure": "a calculated one from the Materials Project"}, "notes_on_the_results": {"notes": ["Band gap by QSGW: 6.04 eV, indirect, from a point near k = (0, 0.2, 0) to Γ. At their nearest, the two edges' k-points lie 0.18 Å⁻¹ apart. The least direct gap is 6.08 eV, at Γ. In r²SCAN the conduction-band bottom lies elsewhere, at the zone-boundary point k = (0, 0.5, 0). Here k is in the reciprocal axes of the conventional cell.", "Between the two edge states HSE06 gives a gap of 4.47 eV, one step of GW from it gives 5.41 and QSGW gives 6.04."], "on_the_method": {"caveats": ["The numerical error is about ±0.13 eV, its largest part from the first step's extrapolations."], "uncertainty_of_the_calculation": {"band gap": "0.13 eV"}}}, "run_times": {"this_calculation": ["Our DFT code, G₀W₀@HSE06 quasiparticle energies with their ground state (30 atoms, 8 k-points, 906 bands, 100 eV screening cutoff): 1.9 min on 4 vCPUs (AMD EPYC).", "Our DFT code, G₀W₀@HSE06 quasiparticle energies with their ground state (30 atoms, 16 k-points, 906 bands, 100 eV screening cutoff): 1.7 min on 16 vCPUs (AMD EPYC).", "Our DFT code, G₀W₀@r²SCAN quasiparticle energies with their ground state (30 atoms, 2 k-points, 906 bands, 100 eV screening cutoff): 10 s on 4 vCPUs (AMD EPYC).", "Our DFT code, G₀W₀@r²SCAN quasiparticle energies with their ground state (30 atoms, 2 k-points, 969 bands, 105 eV screening cutoff): 1.8 min on 4 vCPUs (AMD EPYC).", "Our DFT code, G₀W₀@r²SCAN quasiparticle energies with their ground state, 2 runs (30 atoms, 2 k-points): 2.8 min (1,832 bands, 165 eV screening cutoff) and 10 min (3,545 bands, 260 eV screening cutoff) on 16 vCPUs (AMD EPYC).", "Our DFT code, r²SCAN single point with band energies, 2 runs (30 atoms, 36 k-points): 13 s (bands at 1 k-point) and 14 s (bands at 2 k-points) on 4 vCPUs (AMD EPYC)."]}}